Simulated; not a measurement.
{"formula": "CsCdIBr2", "space_group": "P2_1/m", "property": "Bader charges", "method": {"name": "r²SCAN+rVV10, with Bader's analysis of the density", "program": "our DFT code", "known_error": "In our tests on over 100 crystals, our DFT code's and VASP's mean charges of an element differed by 0.01 e in the median, and by about 0.3 e at most, in perchlorates, where our DFT code's match a calculation with all the electrons."}, "notes": ["A Bader charge is not an oxidation state: in a salt it's usually smaller, and in an alloy it also counts how the atoms share the space.", "Our own script averages the atoms' charges, and gives any maximum of the density on a bond between two like atoms of a non-metal or metalloid to those atoms.", "The values leave out spin–orbit coupling.", "The remaining notes are on the crystal's structure and ground state.", "The gap of a halide in r²SCAN+rVV10 is typically 25 to 35% too narrow, by our tests.", "With spin–orbit coupling a gap in r²SCAN+rVV10 is usually too narrow, so it needn't be nearer the real one than the gap without."], "caution": "The crystal's structure or ground state is in some doubt; see the notes after the results.", "structure": {"cell": {"a": 8.057, "b": 6.109, "c": 7.911, "beta": 82.5}, "sites": [["Cs", "2e", 0.1221, 0.25, 0.3078], ["Cd", "2e", 0.4536, 0.25, 0.8201], ["I", "2e", 0.1155, 0.25, 0.8112], ["Br", "2e", 0.5566, 0.25, 0.1227], ["Br", "2e", 0.6844, 0.25, 0.5652]], "relaxed_in": "r²SCAN+rVV10", "starting_structure": "a calculated one from the Alexandria database"}, "values": {"mean_charges_e": {"Cs": 0.83, "Cd": 0.97, "I": -0.56, "Br": -0.62}, "mean_basin_volumes_Å3": {"Cs": 39.0, "Cd": 20.5, "I": 52.5, "Br": 40.4}}, "ground_state": {"method": "r²SCAN+rVV10", "program": "our DFT code", "energy_above_hull_meV_per_atom": 53, "magnetic_order": "none"}, "notes_on_the_results": {"notes": ["The remaining notes are on the crystal's structure and ground state.", "The crystal's relaxation moved far from the starting structure."]}, "run_times": {"this_property": ["Our DFT code, r²SCAN+rVV10 single point with Bader charges (10 atoms, 90 k-points): 57 s on 4 vCPUs (Intel Xeon)."]}}